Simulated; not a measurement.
{"formula": "C12H20N6O8S2Zn", "space_group": "C2/m", "property": "relaxed structure and formation energy", "method": {"name": "r²SCAN+rVV10", "program": "dft", "known_error": "On molecular and organic crystals with hydrogen in our tests, none with a Hubbard U, it put 14 formation energies 0.1 eV per atom below their measured enthalpies, and made volumes 5% too small, on average. Its competing phases and elements may have used any of our builds. Put on one zero, their energies agreed within 0.13 meV per atom in nine of ten, but about one magnetic run in fifty ended in another state."}, "notes": ["The hull is built from a list of measured and predicted phases of these elements, in the same method. Most of those were relaxed by a learned potential and then loosely by DFT, which in a few left the potential's cell as it was.", "The formation energy leaves out zero-point energy, which matters with so much hydrogen.", "The cohesive energy is relative to free atoms, and not to free molecules.", "An organic compound can lie far above the hull and still keep, since its bonds change only over high barriers.", "The groups are judged by their atoms' distances, and leave out bonds to metals.", "A label such as C1 counts that element's sites, in the structure's order.", "The formation energy is relative to hcp Zn, graphite, O₂ molecules, N₂ molecules, H₂ molecules and orthorhombic S₈.", "Our list of phases has no other structure of this formula, so none was compared.", "In a crystal of molecules, the gap in r²SCAN+rVV10 was typically 35 to 45% narrower than by G₀W₀ in our tests."], "values": {"formation_energy_eV_per_atom": -0.316, "energy_above_hull_meV_per_atom": 333, "cohesive_energy_eV_per_atom": 4.37, "band_gap_eV": 2.27, "gap_is_direct": true, "least_direct_gap_eV": 2.27, "density_g_per_cm3": 1.66, "volume_Å3_per_atom": 10.3, "magnetic_order": "none", "covalent_groups_of_non_metals_per_formula_unit": {"C5H6N2O2": 2, "CNS": 2, "H2O": 4}, "dimensions_of_bonding": 0, "is_polar": false, "nearest_neighbours_Å": {"O–H": 0.98, "C–H": 1.08, "C–N": 1.18, "O–N": 1.29, "C–S": 1.62, "Zn–N": 2.07}, "neighbours": {"Zn": "2 N at 2.07 Å and 4 O at 2.12 Å [ZnN₂O₄ octahedron, angles 87 to 93°]", "C1": "3 H at 1.09 Å and 1 C at 1.47 Å", "C2": "1 N at 1.36 Å and 2 C at 1.38 and 1.47 Å", "C3": "1 N at 1.18 Å and 1 S at 1.62 Å (N–C–S 180°)", "C4, C5 and C6": "1 H at 1.08 Å, 1 N at 1.35 Å and 1 C at 1.37 to 1.38 Å (N–C–C 120 to 121°)", "O1 and O2": "1 N at 1.29 to 1.30 Å", "O3": "2 H at 0.98 Å (107° apart) and 1 Zn at 2.12 Å", "N1": "1 C at 1.18 Å and 1 Zn at 2.07 Å (C–N–Zn 163°)", "N2 and N3": "1 O at 1.29 to 1.30 Å and 2 C at 1.35 to 1.36 Å", "H1, H2, H3, H4 and H7": "1 C at 1.08 to 1.09 Å", "H5": "1 O at 0.98 Å, facing 1 O at 1.73 Å (O–H···O 171°)", "H6": "1 O at 0.98 Å, facing 1 O at 1.78 Å (O–H···O 160°)", "S": "1 C at 1.62 Å"}, "lowest_mixture_of_other_formulas": [{"formula": "NH4CH2O2N", "space_group": "Ibam", "share_of_atoms": 0.449, "formation_energy_eV_per_atom": -0.731, "structure_is_from": "the Materials Project"}, {"formula": "(NH4)2SO4", "space_group": "Pna2_1", "share_of_atoms": 0.306, "formation_energy_eV_per_atom": -0.92, "structure_is_from": "the Materials Project"}, {"formula": "C", "share_of_atoms": 0.204}, {"formula": "ZnS", "space_group": "F-43m", "share_of_atoms": 0.041, "formation_energy_eV_per_atom": -0.973, "structure_is_from": "the Materials Project"}], "energy_above_that_mixture_meV_per_atom": 333}, "structure": {"cell": {"a": 16.754, "b": 6.519, "c": 10.014, "beta": 112.64}, "sites": [["Zn", "2a", 0, 0, 0], ["C", "4i", 0.1035, 0, 0.4621], ["C", "4i", 0.1839, 0, 0.5931], ["C", "4i", 0.2054, 0, 0.1831], ["C", "4i", 0.247, 0, 0.8475], ["C", "4i", 0.2658, 0, 0.5921], ["C", "4i", 0.328, 0, 0.8452], ["O", "4i", 0.0993, 0, 0.7265], ["O", "4i", 0.4132, 0, 0.7104], ["O", "8j", 0.0329, 0.2356, 0.8837], ["N", "4i", 0.1292, 0, 0.1382], ["N", "4i", 0.1757, 0, 0.7235], ["N", "4i", 0.3371, 0, 0.7165], ["H", "4i", 0.1176, 0, 0.3647], ["H", "4i", 0.2366, 0, 0.9475], ["H", "4i", 0.2781, 0, 0.4934], ["H", "4i", 0.3861, 0, 0.9426], ["H", "8j", 0.0143, 0.3201, 0.1827], ["H", "8j", 0.0638, 0.1787, 0.8268], ["H", "8j", 0.0646, 0.1343, 0.4623], ["S", "4i", 0.3103, 0, 0.2455]], "relaxed_in": "r²SCAN+rVV10", "before_relaxation": {"source": "a measured one from the Crystallography Open Database", "space_group": "C2/m", "cell": {"a": 16.985, "b": 6.775, "c": 10.141, "beta": 111.88}, "sites": [["Zn", "2a", 0, 0, 0], ["C", "4i", 0.1125, 0, 0.4712], ["C", "4i", 0.1876, 0, 0.6038], ["C", "4i", 0.2017, 0, 0.1833], ["C", "4i", 0.2423, 0, 0.8525], ["C", "4i", 0.2695, 0, 0.6088], ["C", "4i", 0.3229, 0, 0.8554], ["O", "4i", 0.0981, 0, 0.7266], ["O", "4i", 0.4131, 0, 0.7322], ["O", "8j", 0.0302, 0.2273, 0.882], ["N", "4i", 0.1284, 0, 0.1306], ["N", "4i", 0.175, 0, 0.7281], ["N", "4i", 0.336, 0, 0.7329], ["H", "4i", 0.1301, 0, 0.3937], ["H", "4i", 0.2333, 0, 0.9375], ["H", "4i", 0.279, 0, 0.5243], ["H", "4i", 0.3687, 0, 0.9418], ["H", "8j", 0.009, 0.3047, 0.1654], ["H", "8j", 0.0543, 0.1863, 0.8281], ["H", "8j", 0.0801, 0.0971, 0.4672], ["S", "4i", 0.3044, 0, 0.2573]]}}, "measured": ["Measured at 298 K: a = 16.985 Å, b = 6.775 Å, c = 10.141 Å and β = 111.88° (Xu et al., Acta Crystallographica E, 2005; COD 2207404). The relaxed volume is 6.8% smaller. In the measured cell, the relaxed fractional coordinates put every atom but H within 0.23 Å of its measured place, and every H within 0.36 Å. A measured place of H is often rough, above all where it was found with X-rays, which hardly see H and put it too near the atom that it is bonded to."], "notes_on_the_results": {"notes": ["DFT reaches this structure both by itself and after a learned potential has taken the relaxation's first steps. No distortion of lower symmetry was looked for, except any that an order of spins or orbitals brings, so the crystal may be unstable against one.", "Its volume ends 7% smaller than in the measured structure from which it began. The calculation leaves out thermal and zero-point expansion.", "The strongest bonds, judged by their lengths, form separate ZnC₂O₄N₂H₈S₂ and C₅H₆O₂N₂ groups, and the shortest contact between those is O–H at 1.73 Å. Between atoms other than H it is O–O at 2.71 Å.", "No moments survive from a start with parallel spins.", "The band gap is direct, at the zone-boundary point k = (1, 0, 0). Here k is in the reciprocal axes of the conventional cell."]}, "run_times": {"relaxation_and_ground_state": ["The learned potential PET-MAD, first guess at the structure, which DFT may not use (49 atoms): 30 s on 4 vCPUs (AMD EPYC).", "r²SCAN+rVV10 single point, 2 runs (49 atoms, 24 k-points, spin-polarised): 12 s each on 16 vCPUs (AMD EPYC).", "r²SCAN+rVV10 relaxation, 4 runs (49 atoms): from 11 s (15 k-points, 5 steps) to 25 s (24 k-points, 11 steps) on 16 vCPUs (AMD EPYC), summing to 68 s.", "r²SCAN+rVV10 single point with band energies, 3 runs (49 atoms, 24 k-points): from 13 s (bands at 29 k-points) to 17 s (bands at 61 k-points) on 16 vCPUs, summing to 44 s.", "Together these used 38 vCPU-minutes."]}}